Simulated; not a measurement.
{"material": "amorphous SiO₂/largely crystalline HfO₂ with an oxide layer of 75% Zr and 25% Sn", "family": "dipole layers between amorphous silica and largely crystalline hafnia", "design": {"dopant": "Zr", "codopant": "Sn", "share": 25}, "added_cations_1e14_per_cm2": {"Sn": 1.81, "Zr": 5.44}, "method": "Learned potentials made this structure. NEP89 quenched the two films, and PET-MAD relaxed them, and then, with every mass set to 25 u, melted the middle of the stack at 5000 K, held it at 3200 K for 4.5 ps, cooled it to 1400 K in 9 ps and then to 100 K, and relaxed it. r²SCAN at 500 eV (PAW, Γ point, dipole correction) then relaxed it for up to 12 steps, towards 0.12 eV/Å. Atoms tagged 0 stayed where the potentials put them, and those tagged 2 moved as one body. The undoped stacks' and crystalline oxides' values were calculated beforehand in the DFT code, with the same PAW files. A threshold shift is the vacuum step of a blank, which is the same stack with a layer of HfO₂, less this stack's.", "check_against_measurements": "This method missed its check: for six elements, differences between mean shifts were 0.32 V off, where 0.25 was allowed and predicting no change gives 0.44. That supports a large change's direction, and not its size. The other quantities are unchecked. No measured shift was compared for Sn. No measured shift was compared for Zr.", "limits": "There is no silicon channel, gate metal or fixed charge, and the layer was put at the interface by hand. The potentials have no explicit long-range electrostatics. PET-MAD's energies favour large dipoles more than r²SCAN's do, so it probably exaggerates differences between layers. The slab's free faces can set its gap. The melt's height is fixed by an assumed volume for each oxide, which the added thickness mostly repeats.", "note": "This is one small glass. Its step scatters from glass to glass by 0.6 to 1.2 V, depending on the layer, so only the mean of many is a prediction. A state's shares are as the DFT code divides it among the atoms, and another division would give other shares.", "zero_of_the_shifts": "The blank only adds HfO₂ to HfO₂, which should shift nothing, yet its vacuum step lies 0.26 ± 0.05 V from that of the stack with no layer, for an unknown cause. So the zero of these shifts is unsure by about that much, and those from the blank were mostly more negative than the measured ones. This layer's mean shift is negative from the blank and positive from the stack with no layer, so the calculation doesn't show which way it moves a threshold.", "threshold_shift_of_all_cells_V": {"mean": -0.15, "standard_error": 0.069, "cells": 124, "mean_from_the_stack_with_no_layer": 0.107}, "r2SCAN": {"vacuum_step_hafnia_less_silica_eV": -1.594, "slab_gap_eV": 3.818, "highest_filled_state_shares": {"O": 0.95, "Si": 0.0, "Hf": 0.03, "Sn": 0.01, "Zr": 0.01}, "lowest_empty_state_shares": {"O": 0.54, "Si": 0.04, "Hf": 0.02, "Sn": 0.31, "Zr": 0.08}, "threshold_shift_V": -0.302, "largest_force_left_eV_per_angstrom": 0.065, "dopants": {"Sn": {"effective_coordination_number": 4.18, "oxygen_bond_angstrom": 1.977, "share_of_its_oxygens_on_Si": 0.56, "share_of_its_oxygens_on_Hf": 0.33}, "Zr": {"effective_coordination_number": 4.91, "oxygen_bond_angstrom": 2.07, "share_of_its_oxygens_on_Si": 0.37, "share_of_its_oxygens_on_Hf": 0.59}}, "Si_O_Si_bridges": 41, "oxygens_on_one_Si": 14, "O_O_bonds": 0}, "structure_from_the_learned_potentials": {"cell_angstrom": [10.5, 10.5, 29.0], "elements": "O O O O Si Si O Si Si Si Si O O Si O O O O Si O O O Si O O O Si Si O Si Si Si Si O O O O Si O O O Si O Si O O O O Si O O O O O O Si Si O Si O O O O O Si O O O O Si O O Hf O O O O O O O O O O O O O O Hf O Hf O Hf O O Hf O O O O O Hf Hf O Hf O O O O O Hf O Hf Hf Hf O Hf O Hf O Hf O O O O O O Hf Hf Hf O Hf O O O Hf Hf Hf O O O O Hf Hf O O O O O O Sn O O O Zr Zr Zr O O Zr O Zr O Sn O O O O Zr", "tags": "111001101011111101001001001001000101011101111011100000110100111010100101112111121122211222112212121121212222222112221212121211122212112121121112111111111111111111111111", "positions_angstrom": [[1.537, 3.641, 10.694], [10.089, 1.479, 14.119], [6.113, 6.562, 11.026], [1.158, 9.436, 7.166], [10.282, 9.322, 7.973], [9.538, 6.362, 12.929], [0.876, 1.558, 11.971], [3.871, 9.848, 6.481], [9.862, 2.417, 15.429], [7.702, 5.45, 6.432], [3.481, 0.412, 9.275], [2.314, 8.418, 11.546], [1.157, 6.237, 10.572], [9.889, 1.314, 12.522], [0.425, 5.784, 13.598], [0.789, 2.399, 16.23], [6.388, 6.367, 6.233], [8.704, 1.62, 16.255], [8.786, 3.986, 8.825], [4.925, 8.612, 6.311], [10.227, 4.586, 9.109], [4.45, 1.598, 8.802], [5.206, 7.167, 6.994], [7.946, 3.696, 10.156], [5.641, 7.363, 8.559], [8.546, 9.056, 5.393], [2.526, 6.861, 11.184], [4.771, 2.083, 7.289], [7.656, 3.997, 5.698], [1.161, 4.855, 9.737], [1.164, 9.407, 5.555], [3.706, 4.853, 7.889], [9.131, 0.048, 5.796], [4.884, 4.909, 9.06], [3.899, 6.18, 6.953], [6.431, 3.703, 12.357], [9.299, 10.493, 7.425], [5.147, 6.382, 9.738], [9.457, 10.324, 12.04], [3.024, 5.934, 12.408], [9.624, 7.906, 7.512], [9.2, 8.994, 11.118], [8.875, 6.787, 14.42], [7.939, 3.761, 11.779], [4.054, 10.222, 10.581], [0.422, 7.996, 5.146], [2.125, 1.195, 9.748], [4.953, 8.622, 12.19], [6.382, 7.915, 11.934], [3.931, 3.467, 7.057], [6.352, 2.299, 7.157], [4.395, 0.877, 6.246], [0.125, 0.099, 5.089], [2.744, 9.601, 5.296], [8.791, 2.432, 12.156], [2.052, 2.174, 11.072], [9.46, 7.758, 5.876], [7.557, 8.763, 11.132], [7.792, 2.586, 6.503], [8.871, 6.288, 5.656], [3.664, 6.904, 10.06], [7.46, 9.411, 16.194], [9.702, 7.657, 11.96], [8.246, 1.367, 5.513], [3.577, 9.405, 11.881], [8.867, 2.793, 7.714], [3.475, 2.373, 11.809], [2.251, 5.004, 8.588], [7.91, 5.144, 8.038], [3.79, 7.779, 16.562], [3.472, 9.816, 8.068], [9.985, 9.232, 9.654], [4.761, 4.395, 16.331], [8.228, 0.722, 18.438], [1.455, 9.411, 23.908], [1.249, 5.838, 16.253], [2.586, 8.892, 16.676], [5.801, 4.254, 18.156], [6.766, 7.592, 13.479], [6.698, 5.913, 23.911], [0.421, 0.384, 17.996], [3.702, 6.258, 15.928], [1.77, 7.66, 22.091], [9.513, 9.416, 23.858], [9.509, 5.92, 23.866], [0.396, 5.882, 20.002], [0.448, 2.293, 19.729], [5.55, 0.663, 23.48], [4.3, 4.17, 21.898], [8.142, 5.916, 22.389], [6.374, 7.614, 18.323], [4.779, 7.58, 19.858], [4.3, 0.663, 21.893], [7.025, 4.165, 22.095], [7.188, 5.737, 18.403], [7.024, 0.664, 22.095], [3.129, 5.787, 20.136], [4.256, 5.923, 23.856], [3.705, 7.343, 18.16], [0.621, 4.207, 18.225], [5.554, 4.164, 23.483], [4.458, 0.699, 19.74], [7.024, 7.665, 22.098], [4.458, 4.103, 19.774], [1.773, 0.663, 22.091], [9.552, 0.664, 21.905], [9.512, 2.414, 23.86], [6.699, 9.415, 23.911], [1.77, 4.167, 22.086], [2.888, 9.412, 22.375], [4.257, 9.416, 23.848], [9.696, 0.669, 19.847], [1.858, 9.488, 18.623], [0.307, 0.662, 23.486], [9.551, 4.167, 21.906], [5.549, 7.664, 23.484], [8.494, 2.418, 20.328], [0.308, 4.163, 23.487], [3.17, 9.333, 20.164], [0.305, 7.662, 23.489], [8.339, 9.372, 20.319], [1.454, 5.909, 23.909], [5.723, 2.32, 19.674], [1.454, 2.416, 23.902], [9.316, 3.897, 15.131], [3.223, 2.484, 20.244], [6.98, 2.371, 18.056], [2.89, 5.914, 22.378], [8.14, 9.415, 22.387], [4.257, 2.415, 23.847], [9.731, 4.084, 19.766], [6.698, 2.414, 23.907], [8.418, 6.003, 20.029], [0.448, 9.487, 20.152], [8.142, 2.414, 22.386], [9.888, 7.748, 19.782], [2.889, 2.416, 22.373], [8.328, 3.95, 18.242], [2.973, 0.763, 18.367], [9.552, 7.661, 21.905], [3.254, 4.074, 17.9], [1.798, 5.824, 18.503], [7.131, 9.453, 18.602], [4.299, 7.663, 21.895], [5.747, 2.51, 16.379], [5.651, 1.202, 13.954], [0.182, 9.626, 15.308], [2.434, 7.891, 14.307], [5.747, 0.402, 17.901], [9.877, 5.646, 15.773], [5.716, 5.818, 20.04], [5.057, 8.552, 15.892], [5.656, 9.446, 20.019], [5.304, 0.458, 15.751], [2.375, 5.981, 14.275], [1.622, 2.364, 18.051], [3.026, 10.311, 13.078], [8.524, 6.476, 16.959], [9.374, 10.17, 16.618], [0.98, 7.665, 18.417], [7.03, 7.478, 15.426], [6.227, 5.741, 16.121], [4.862, 2.777, 13.108], [3.426, 0.644, 15.633], [4.009, 4.011, 14.467], [8.699, 5.145, 12.249], [9.096, 8.747, 18.106], [2.109, 9.795, 14.792]]}, "structure_after_r2SCAN": {"cell_angstrom": [10.5, 10.5, 29.0], "elements": "O O O O Si Si O Si Si Si Si O O Si O O O O Si O O O Si O O O Si Si O Si Si Si Si O O O O Si O O O Si O Si O O O O Si O O O O O O Si Si O Si O O O O O Si O O O O Si O O Hf O O O O O O O O O O O O O O Hf O Hf O Hf O O Hf O O O O O Hf Hf O Hf O O O O O Hf O Hf Hf Hf O Hf O Hf O Hf O O O O O O Hf Hf Hf O Hf O O O Hf Hf Hf O O O O Hf Hf O O O O O O Sn O O O Zr Zr Zr O O Zr O Zr O Sn O O O O Zr", "tags": "111001101011111101001001001001000101011101111011100000110100111010100101112111121122211222112212121121212222222112221212121211122212112121121112111111111111111111111111", "positions_angstrom": [[1.62, 3.492, 10.65], [10.052, 1.211, 14.162], [6.246, 6.439, 10.961], [1.158, 9.436, 7.166], [10.282, 9.322, 7.973], [9.844, 6.297, 12.883], [1.15, 1.522, 12.217], [3.871, 9.848, 6.481], [10.152, 2.244, 15.424], [7.702, 5.45, 6.432], [3.566, 0.351, 9.304], [2.51, 8.271, 11.654], [1.263, 6.1, 10.674], [10.098, 1.227, 12.544], [0.741, 5.725, 13.565], [1.132, 2.082, 16.097], [6.388, 6.367, 6.233], [9.024, 1.53, 16.366], [8.786, 3.986, 8.825], [4.925, 8.612, 6.311], [10.246, 4.541, 9.161], [4.45, 1.598, 8.802], [5.206, 7.167, 6.994], [7.989, 3.668, 10.176], [5.641, 7.363, 8.559], [8.546, 9.056, 5.393], [2.666, 6.723, 11.213], [4.771, 2.083, 7.289], [7.656, 3.997, 5.698], [1.205, 4.756, 9.766], [1.164, 9.407, 5.555], [3.706, 4.853, 7.889], [9.131, 0.048, 5.796], [4.92, 4.872, 9.023], [3.899, 6.18, 6.953], [6.734, 3.579, 12.488], [9.299, 10.493, 7.425], [5.222, 6.327, 9.712], [9.642, 10.287, 11.968], [3.27, 5.722, 12.329], [9.624, 7.906, 7.512], [9.376, 8.923, 11.114], [9.19, 6.686, 14.386], [8.187, 3.708, 11.788], [4.235, 10.072, 10.52], [0.422, 7.996, 5.146], [2.21, 1.031, 9.893], [5.188, 8.508, 12.178], [6.581, 7.739, 11.919], [3.931, 3.467, 7.057], [6.352, 2.299, 7.157], [4.395, 0.877, 6.246], [0.125, 0.099, 5.089], [2.744, 9.601, 5.296], [9.14, 2.428, 12.074], [2.217, 2.088, 11.148], [9.46, 7.758, 5.876], [7.755, 8.616, 11.159], [7.792, 2.586, 6.503], [8.871, 6.288, 5.656], [3.744, 6.854, 10.046], [7.804, 9.246, 16.025], [9.962, 7.63, 11.967], [8.246, 1.367, 5.513], [3.805, 9.268, 11.849], [8.867, 2.793, 7.714], [3.702, 2.34, 11.745], [2.251, 5.004, 8.588], [7.91, 5.144, 8.038], [4.158, 7.457, 16.432], [3.472, 9.816, 8.068], [10.094, 9.193, 9.639], [5.181, 4.077, 16.244], [8.59, 0.39, 18.363], [1.839, 9.074, 23.763], [1.651, 5.583, 16.153], [2.994, 8.591, 16.635], [6.229, 3.923, 18.054], [6.982, 7.316, 13.431], [7.082, 5.576, 23.766], [0.793, 0.119, 17.892], [4.137, 5.929, 15.802], [2.154, 7.324, 21.946], [9.897, 9.079, 23.714], [9.893, 5.583, 23.721], [0.785, 5.577, 19.875], [0.826, 1.981, 19.627], [5.934, 0.326, 23.335], [4.684, 3.834, 21.753], [8.526, 5.58, 22.244], [6.764, 7.313, 18.163], [5.157, 7.26, 19.716], [4.684, 0.326, 21.748], [7.409, 3.828, 21.95], [7.576, 5.433, 18.294], [7.408, 0.328, 21.95], [3.52, 5.465, 20.023], [4.64, 5.586, 23.711], [4.095, 6.944, 18.018], [1.057, 3.887, 18.118], [5.938, 3.828, 23.338], [4.855, 0.38, 19.593], [7.408, 7.328, 21.953], [4.86, 3.766, 19.644], [2.157, 0.326, 21.946], [9.936, 0.328, 21.76], [9.896, 2.078, 23.715], [7.083, 9.078, 23.766], [2.154, 3.83, 21.94], [3.272, 9.076, 22.23], [4.641, 9.079, 23.703], [10.085, 0.346, 19.718], [2.216, 9.186, 18.512], [0.691, 0.326, 23.341], [9.935, 3.83, 21.761], [5.933, 7.327, 23.339], [8.857, 2.107, 20.161], [0.692, 3.827, 23.342], [3.554, 8.978, 20.01], [0.689, 7.325, 23.344], [8.721, 9.004, 20.171], [1.838, 5.573, 23.764], [6.103, 1.999, 19.573], [1.838, 2.08, 23.757], [9.733, 3.741, 15.055], [3.594, 2.171, 20.095], [7.451, 2.093, 17.973], [3.274, 5.578, 22.233], [8.524, 9.078, 22.242], [4.641, 2.079, 23.702], [10.152, 3.782, 19.639], [7.082, 2.078, 23.762], [8.805, 5.707, 19.92], [0.817, 9.161, 20.03], [8.526, 2.078, 22.241], [10.249, 7.43, 19.622], [3.273, 2.079, 22.228], [8.754, 3.691, 18.133], [3.336, 0.447, 18.261], [9.936, 7.325, 21.76], [3.686, 3.77, 17.77], [2.209, 5.527, 18.396], [7.497, 9.15, 18.479], [4.683, 7.326, 21.75], [6.186, 2.206, 16.268], [5.988, 0.945, 13.796], [0.608, 9.396, 15.248], [2.979, 7.645, 14.319], [6.111, 0.095, 17.805], [10.271, 5.512, 15.66], [6.106, 5.51, 19.906], [5.45, 8.242, 15.83], [6.042, 9.122, 19.905], [5.798, 0.188, 15.642], [2.771, 5.721, 14.228], [1.999, 2.039, 17.948], [3.301, 10.222, 13.03], [8.954, 6.233, 16.93], [9.732, 9.983, 16.482], [1.355, 7.352, 18.291], [7.341, 7.231, 15.376], [6.657, 5.437, 16.056], [5.155, 2.526, 13.031], [3.906, 0.31, 15.595], [4.325, 3.724, 14.41], [8.969, 5.099, 12.21], [9.506, 8.532, 17.915], [2.536, 9.546, 14.76]]}, "run_times": ["melt and quench of 2 cells with the learned potential PET-MAD, 64 runs (168 atoms): 4,384 to 7,392 s each on 4 vCPUs (AMD EPYC).", "r²SCAN relaxation, 128 runs (168 atoms): 112 to 1,447 s each on 16 vCPUs (AMD EPYC, Intel Xeon).", "HSE06 single point, 4 runs (168 atoms): 461 to 690 s each on 16 vCPUs (AMD EPYC, Intel Xeon)."]}